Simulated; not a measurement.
{"formula": "Sc4Ir2In5", "space_group": "P2/m", "property": "Bader charges", "method": {"name": "r²SCAN, with Bader's analysis of the density", "program": "our DFT code", "known_error": "In our tests on over 100 crystals, our DFT code's and VASP's mean charges of an element differed by 0.01 e in the median, and by about 0.3 e at most, in perchlorates, where our DFT code's match a calculation with all the electrons."}, "notes": ["Sites are numbered by element in the order of the structure's list, and are given only where an element's atoms differ by 0.05 e or more.", "A Bader charge is not an oxidation state: in a salt it's usually smaller, and in an alloy it also counts how the atoms share the space.", "Our own script averages the atoms' charges, and gives any maximum of the density on a bond between two like atoms of a non-metal or metalloid to those atoms.", "Electrons between the atoms, as in an electride, count as an atom's unless the density has a maximum there.", "The values leave out spin–orbit coupling."], "structure": {"cell": {"a": 7.604, "b": 3.246, "c": 9.456, "beta": 94.39}, "sites": [["Sc", "2m", 0.2944, 0, 0.5615], ["Sc", "2m", 0.3172, 0, 0.1463], ["Ir", "2n", 0.4184, 0.5, 0.3569], ["In", "1b", 0, 0.5, 0], ["In", "2n", 0.0407, 0.5, 0.3311], ["In", "2n", 0.3357, 0.5, 0.8549]], "relaxed_in": "r²SCAN", "starting_structure": "a calculated one from the Alexandria database"}, "values": {"mean_charges_e": {"Sc": 1.52, "Ir": -1.83, "In": -0.49}, "charges_of_unlike_sites_e": {"Sc1": 1.55, "Sc2": 1.48, "In1": -0.58, "In2": -0.44, "In3": -0.48}, "mean_basin_volumes_Å3": {"Sc": 11.6, "Ir": 25.0, "In": 27.2}}, "ground_state": {"method": "r²SCAN", "program": "our DFT code", "energy_above_hull_meV_per_atom": 9, "magnetic_order": "none"}, "run_times": {"this_property": ["Our DFT code, r²SCAN single point with Bader charges (11 atoms, 400 k-points): 16 s on 16 vCPUs (AMD EPYC)."]}}